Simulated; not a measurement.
{"material": "amorphous Co₆₃Zr₁₄Ta₁₂Fe₁₁", "nominal_atomic_percent": {"Co": 63.0, "Fe": 11.0, "Ta": 12.0, "Zr": 14.0}, "how_its_cells_were_made": "The learned potential PET-OMat-S 1.0 cooled 4 melts of about 100 atoms (starting temperature 1800 to 2000 K) at 14 to 16 K/ps, with its pressure corrected to DFT's, to 45% of their starting temperature, and then to 300 K in a few ps. VASP, in r²SCAN at one k-point, with collinear spin from a ferromagnetic start, then relaxed each glass's atoms and volume at 0 K. So fast a quench leaves more disorder than a real glass has, and the composition may really crystallise or unmix.", "cell": "Number 3 of 4. One cell's values scatter about the glass's.", "atoms_in_the_cell": {"Co": 62, "Fe": 11, "Ta": 12, "Zr": 14}, "structure": {"method": "A learned potential's quench, relaxed in r²SCAN by VASP.", "cubic_cell_side_angstrom": 10.97, "positions_angstrom": {"Co": [[9.42, 1.41, 5.27], [9.4, 5.82, 0.46], [5.73, 1.32, 7.18], [10.45, 3.3, 1.05], [8.18, 9.23, 3.98], [4.61, 2.11, 9.03], [5.68, 2.6, 3.98], [4.66, 6.54, 3.07], [8.69, 0.6, 3.3], [9.05, 7.87, 9.93], [1.02, 1.58, 5.66], [1.61, 3.92, 3.96], [9.47, 6.3, 7.91], [10.49, 0.22, 6.94], [2.76, 6.27, 4.94], [4.86, 0.17, 2.85], [6.38, 8.55, 6.09], [7.96, 3.96, 0.99], [1.55, 6.98, 7.46], [8.77, 5.29, 5.0], [5.69, 8.6, 1.58], [0.28, 7.12, 9.55], [3.79, 8.56, 7.19], [7.36, 3.09, 5.85], [7.77, 8.0, 7.94], [2.03, 8.9, 8.78], [5.07, 6.55, 5.64], [8.26, 5.55, 2.72], [1.08, 9.77, 1.85], [3.82, 10.82, 8.57], [0.42, 4.97, 8.36], [8.71, 10.12, 8.82], [2.69, 0.5, 1.87], [2.3, 10.23, 3.91], [8.39, 9.96, 6.36], [10.72, 7.56, 1.2], [6.45, 8.2, 10.2], [3.57, 3.98, 10.96], [6.41, 4.83, 4.55], [9.79, 9.97, 1.99], [1.98, 8.37, 5.61], [2.05, 10.52, 6.37], [6.74, 6.23, 1.11], [4.17, 8.76, 9.84], [4.21, 2.32, 1.83], [3.44, 9.19, 1.64], [6.8, 3.38, 8.3], [7.01, 1.1, 9.62], [8.76, 7.64, 5.76], [0.66, 0.87, 0.55], [4.42, 10.61, 6.11], [10.01, 1.05, 9.43], [2.92, 4.94, 2.29], [2.49, 10.3, 10.72], [6.6, 1.71, 1.92], [4.0, 4.44, 4.37], [7.04, 10.35, 2.26], [1.95, 8.04, 0.05], [3.19, 1.72, 7.03], [2.92, 6.42, 9.26], [4.92, 4.81, 8.93], [7.67, 10.1, 10.89]], "Fe": [[8.99, 4.19, 7.1], [3.49, 5.72, 7.09], [0.01, 2.78, 7.5], [7.05, 5.85, 6.73], [5.33, 7.19, 8.25], [10.45, 3.44, 5.13], [2.07, 3.79, 6.18], [0.77, 2.79, 10.17], [3.04, 1.67, 10.67], [9.75, 7.39, 3.47], [1.91, 2.95, 1.6]], "Ta": [[2.64, 3.7, 8.65], [6.94, 7.15, 3.91], [8.3, 1.39, 7.52], [6.13, 9.98, 8.22], [6.06, 3.1, 10.75], [5.12, 10.94, 0.16], [4.94, 3.62, 6.56], [10.63, 4.89, 2.77], [8.26, 8.08, 1.37], [10.69, 9.64, 10.57], [8.25, 3.07, 3.42], [5.66, 4.36, 2.26]], "Zr": [[8.87, 1.27, 0.78], [0.18, 6.07, 5.58], [1.23, 5.34, 0.14], [10.72, 9.77, 4.59], [9.24, 3.56, 9.63], [6.66, 0.4, 4.91], [1.39, 0.62, 8.68], [4.33, 6.55, 0.41], [1.82, 7.38, 2.83], [4.45, 8.84, 4.22], [10.55, 8.74, 7.55], [3.33, 1.73, 4.42], [7.3, 5.82, 9.63], [0.17, 1.56, 3.07]]}}, "density": {"method": "The volume that VASP's r²SCAN gave after the learned potential's quench.", "known_error": "Against 31 measured amorphous metals it was 3% high on average, and its root-mean-square error in a change was 9%.", "g_per_cm3": 9.71}}